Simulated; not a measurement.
{"formula": "Tl2HoYSe4", "space_group": "P2/m", "property": "band gap", "method": {"name": "HSE06, without phonons or spin–orbit coupling, but for the values that name the coupling", "program": "our DFT code", "known_error": "In our tests on six semiconductors with 4f electrons in the core, HSE06's gap was narrower than the measured one, mostly an edge of absorption, by 0.35 eV on average and by up to 0.6."}, "notes": ["HSE06's band edges were sought on its k-mesh, at points where the ground state's bands lie at or near their edges, and where its own levels pointed to a narrower gap. So a place that symmetry doesn't fix is usually taken from those bands, and is only rough.", "Real 4f levels can lie within the gap, and absorb light below it.", "Coordinates of k are in the reciprocal axes of the conventional cell.", "The remaining notes are on the crystal's structure and ground state.", "Ho is calculated as trivalent, with its 4f electrons held in the core, so their moment and levels are left out. Its PAW file is pslibrary's, regenerated with an added f projector that was set by agreement with VASP.", "The ground state's values with spin–orbit coupling are our DFT code's without it, plus the changes that VASP finds in r²SCAN, since our DFT code can't add it with our PAW files that hold 4f electrons in the core."], "caution": "The crystal's structure or ground state is in some doubt; see the notes after the results.", "structure": {"cell": {"a": 7.145, "b": 4.124, "c": 8.055, "beta": 107.19}, "sites": [["Tl", "1a", 0, 0, 0], ["Tl", "1e", 0.5, 0.5, 0], ["Ho", "1f", 0, 0.5, 0.5], ["Y", "1g", 0.5, 0, 0.5], ["Se", "2m", 0.2334, 0, 0.7051], ["Se", "2n", 0.263, 0.5, 0.2941]], "relaxed_in": "r²SCAN+rVV10", "starting_structure": "a calculated one from the Alexandria database"}, "values": {"band_gap_eV": 1.7, "gap_type": "indirect", "valence_top_at": "zone-boundary point k = (0, 0, 0.5)", "conduction_bottom_at": "near k = (0.45, 0.44, −0.51)", "least_direct_gap_eV": 1.84, "least_direct_gap_at": "zone-boundary point k = (0, 0, 0.5)", "band_gap_with_spin_orbit_eV": 1.6, "least_direct_gap_with_spin_orbit_eV": 1.79}, "ground_state": {"method": "r²SCAN+rVV10", "program": "our DFT code", "energy_above_hull_meV_per_atom": 0, "band_gap_eV": 1.43, "band_gap_with_spin_orbit_eV": 1.33, "magnetic_order_without_4f_moments": "none"}, "notes_on_the_results": {"notes": ["The gap with spin–orbit coupling is HSE06's, less the 0.10 eV that the coupling takes from the gap in VASP's r²SCAN on this structure. That is only an estimate, and may be too wide, since VASP's band edges weren't searched for. The least direct gap with it is estimated in the same way. The coupling can't be added in our DFT code, since our PAW files with 4f electrons in the core are only scalar-relativistic.", "The remaining notes are on the crystal's structure and ground state.", "The ground state's band edges weren't searched for again with spin–orbit coupling, so its gap with that may be too wide."]}, "run_times": {"this_property": ["Our DFT code, HSE06 single point with band energies (8 atoms, 72 k-points, bands at 4 k-points): 3.0 min on 16 vCPUs (Intel Xeon)."]}}